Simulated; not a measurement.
{"formula": "La4In3Sn", "space_group": "I4/mmm", "property": "electric field gradients and quadrupole couplings", "method": {"name": "r²SCAN", "program": "dft", "known_error": "In our tests on 74 crystals, 83 quadrupole couplings of various elements lay typically 10% from the measured ones, and within 25% four times in five, though small ones can be far off."}, "notes": ["The gradients are for atoms at rest. Vzz is the tensor's principal value of largest size. A coupling is the size of eQVzz/h, for the isotope's tabulated quadrupole moment Q (Stone, IAEA, INDC(NDS)-0833, 2021). A site's number counts its element's sites in the structure's order.", "Spin–orbit coupling is left out, which can move the gradients at and beside In and Sn. In our tests it moved some heavy elements' by next to nothing, and Bi's in Bi₂Se₃ by over half."], "caution": "Some of these results are doubtful; see the notes after them.", "structure": {"cell": {"a": 5.645, "c": 15.541}, "sites": [["La", "8g", 0, 0.5, 0.1247], ["In", "2a", 0, 0, 0], ["In", "4e", 0, 0, 0.2465], ["Sn", "2b", 0, 0, 0.5]], "relaxed_in": "r²SCAN", "starting_structure": "a calculated one from the Alexandria database"}, "values": {"sites": {"La": {"Vzz_1e21_V_per_m2": 1.11, "asymmetry": 0.32, "isotope": "139La", "quadrupole_coupling_size_MHz": 5.51, "highest_NQR_line_MHz": 1.17}, "In1": {"Vzz_1e21_V_per_m2": -1.02, "asymmetry": 0.0, "Vzz_axis": "along c (towards a neighbouring In)", "isotope": "115In", "quadrupole_coupling_size_MHz": 19.1, "highest_NQR_line_MHz": 3.18}, "In2": {"Vzz_1e21_V_per_m2": 2.49, "asymmetry": 0.0, "Vzz_axis": "along c", "isotope": "115In", "quadrupole_coupling_size_MHz": 46.5, "highest_NQR_line_MHz": 7.76}, "Sn": {"Vzz_1e21_V_per_m2": 0.46, "asymmetry": 0.0}}}, "ground_state": {"method": "r²SCAN", "program": "dft", "energy_above_hull_meV_per_atom": 72, "magnetic_order": "none"}, "notes_on_the_results": {"notes": ["By Löwdin's projections, In1's p orbital along the axis of Vzz holds 0.71 electrons, and the two across it 0.71 each on average; In2's p orbital along the axis of Vzz holds 0.70 electrons, and the two across it 0.73 each on average. These counts move charge from anions to cations, so they compare only between sites with like neighbours, and to about 0.03 electron. In our tests an imbalance of under 0.2 electron followed the gradient poorly.", "At La and Sn, a coarser mesh of k-points may change the gradient by up to a quarter, or by 0.04 × 10²¹ V/m² where it is small.", "The remaining notes are on the crystal's structure and ground state.", "Another structure of this formula, one built by analogy with a form of La₄Pb₃Sn, in space group Pmm2, lies 56 meV per atom below the crystal."]}, "run_times": {"this_property": ["r²SCAN single point with electric field gradients (8 atoms, 1,728 k-points): 11 s on 16 vCPUs (AMD EPYC).", "r²SCAN single point with electric field gradients (8 atoms, 800 k-points): 16 s on 4 vCPUs (AMD EPYC).", "r²SCAN single point (8 atoms, 392 k-points): 25 s on 4 vCPUs (AMD EPYC).", "Together these used 5.7 vCPU-minutes."]}}